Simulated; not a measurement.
{"formula": "Y4AsSe3", "space_group": "Cmmm", "property": "orbital make-up of the electronic states", "method": {"name": "r²SCAN, with Löwdin's projections of the states", "program": "our DFT code", "known_error": "In our tests on 61 crystals, our DFT code and VASP agreed within 0.05 eV on a centre and 1 point on a share nine times in ten, but another choice of orbitals often changes a share by 10 to 60% of itself, and typically moves a centre by 0.1 eV, or by 0.3 for an early metal's d and 0.7 for a metal's p."}, "notes": ["Our DFT code projects the states on free atoms' orbitals, made orthogonal by Löwdin's method, and our own script averages over energy, so counts and shares are approximate.", "A shell's centre is the mean energy of the middle 80% of its filled states, over all its element's atoms, and its marks are the means around their 10% and 90% points. Its count includes its share of the bonds, so a formally empty shell has one too.", "Energies are from the Fermi level, and states are counted down to −17 eV. A shell may have gaps between its marks, so its centre is a mean and needn't be a level. Weight in a distant band can pull a mark far out, and the centre too.", "Densities of states are of both spins, and are converged to about 5%, except beside narrow peaks and in dips. Those at the Fermi level are averaged over about 0.1 eV, so beside a steep edge they take in its tail.", "The rest of the states lies in shells that aren't named, such as most elements' outer s, or in no orbital, as between the atoms. Most metals' empty p shells aren't projected on, so their neighbours' counts and shares take in part of that weight.", "The d shell of Y is wide enough to take in part of the neighbours' states, so its weight in the filled states and at the Fermi level can be too high.", "These states are calculated without spin–orbit coupling, which would split Se 4p."], "caution": "The crystal's structure or ground state is in some doubt; see the notes after the results.", "values": {"filled_shells": {"Y 4d": {"electrons_per_atom": 2.1, "centre_eV": null, "lower_mark_eV": null, "upper_mark_eV": -0.4}, "As 4s": {"electrons_per_atom": 1.5, "centre_eV": -11.77, "lower_mark_eV": -11.9, "upper_mark_eV": -11.4}, "As 4p": {"electrons_per_atom": 3.9, "centre_eV": -3.62, "lower_mark_eV": -5.0, "upper_mark_eV": -3.0}, "Se 4p": {"electrons_per_atom": 4.6, "centre_eV": -5.16, "lower_mark_eV": -6.2, "upper_mark_eV": -4.0}}, "states_at_the_fermi_level_per_eV_per_atom": 0.42, "mean_states_per_eV_per_atom_in_ranges_from_the_fermi_level": {"−1.5 to 0 eV": 0.24, "−0.3 to 0 eV": 0.34, "0 to 0.3 eV": 0.43, "0 to 1.5 eV": 0.64}, "shares_at_the_fermi_level_percent": {"Y 4d": 85, "Se 4p": 7, "As 4p": 2, "the rest": 6}, "states_at_the_fermi_level_per_eV_per_atom_of_its_element": {"Y 4d": 0.71, "As 4s": 0.005, "As 4p": 0.062, "Se 4p": 0.073}}, "structure": {"cell": {"a": 8.196, "b": 11.566, "c": 4.08}, "sites": [["Y", "4g", 0.262, 0, 0], ["Y", "4j", 0, 0.2569, 0.5], ["As", "2c", 0.5, 0, 0.5], ["Se", "2d", 0, 0, 0.5], ["Se", "4e", 0.25, 0.25, 0]], "relaxed_in": "r²SCAN", "starting_structure": "a calculated one from the Alexandria database"}, "ground_state": {"method": "r²SCAN", "program": "our DFT code", "energy_above_hull_meV_per_atom": 0, "magnetic_order": "none"}, "notes_on_the_results": {"notes": ["Part of Y 4d lies far down, among the s bands, which pull its lower mark down to −10.4 eV, and can pull its centre too, which comes out at −3.81 eV, so neither is given as a value.", "Within 1.5 eV of the Fermi level the density of states, per eV and atom and averaged over about 0.1 eV, is highest (0.95) at +1.45 eV. Within 1.5 eV of the Fermi level it is lowest (0.088) at the lower end of that range.", "The remaining notes are on the crystal's structure and ground state.", "Learned potentials relaxed some other structures of this formula and put them higher, and DFT didn't calculate them, so one may still be lower."]}, "run_times": {"this_property": ["Our DFT code, r²SCAN single point with density of states (8 atoms, 324 k-points, 1,600-point k-mesh for the density of states): 25 s on 16 vCPUs (AMD EPYC)."]}}